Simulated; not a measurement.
{"formula": "Ag3InGa9", "space_group": "C2/m", "property": "orbital make-up of the electronic states", "method": {"name": "r²SCAN, with Löwdin's projections of the states", "program": "our DFT code", "known_error": "In our tests on 61 crystals, our DFT code and VASP agreed within 0.05 eV on a centre and 1 point on a share nine times in ten, but another choice of orbitals often changes a share by 10 to 60% of itself, and typically moves a centre by 0.1 eV, or by 0.3 for an early metal's d and 0.7 for a metal's p."}, "notes": ["Our DFT code projects the states on free atoms' orbitals, made orthogonal by Löwdin's method, and our own script averages over energy, so counts and shares are approximate.", "A shell's centre is the mean energy of the middle 80% of its filled states, over all its element's atoms, and its marks are the means around their 10% and 90% points. Its count includes its share of the bonds, so a formally empty shell has one too.", "Energies are from the Fermi level, and states are counted down to −12 eV, or −17 for In 5s, In 5p, Ga 4s and Ga 4p. A shell may have gaps between its marks, so its centre is a mean and needn't be a level. Weight in a distant band can pull a mark far out, and the centre too.", "Densities of states are of both spins, and are converged to about 5%, except beside narrow peaks and in dips. Those at the Fermi level are averaged over about 0.1 eV, so beside a steep edge they take in its tail.", "The rest of the states lies in shells that aren't named, such as most elements' outer s, or in no orbital, as between the atoms. Most metals' empty p shells aren't projected on, so their neighbours' counts and shares take in part of that weight.", "These states are calculated without spin–orbit coupling, which would split In 5p."], "caution": "The crystal's structure or ground state is in some doubt; see the notes after the results.", "structure": {"cell": {"a": 5.337, "b": 15.674, "c": 6.588, "beta": 114.63}, "sites": [["Ag", "2a", 0, 0, 0], ["Ag", "4f", 0.25, 0.25, 0.5], ["In", "2d", 0, 0.5, 0.5], ["Ga", "2b", 0, 0.5, 0], ["Ga", "8j", 0.1218, 0.1161, 0.7239], ["Ga", "8j", 0.1867, 0.3224, 0.8582]], "relaxed_in": "r²SCAN", "starting_structure": "a calculated one from the Alexandria database"}, "values": {"filled_shells": {"Ag 4d": {"electrons_per_atom": 9.7, "centre_eV": -5.53, "lower_mark_eV": -6.9, "upper_mark_eV": -4.1}, "In 5s": {"electrons_per_atom": 1.5, "centre_eV": -3.89, "lower_mark_eV": -7.1, "upper_mark_eV": -0.9}, "In 5p": {"electrons_per_atom": 1.3, "centre_eV": -3.59, "lower_mark_eV": -8.8, "upper_mark_eV": -0.6}, "Ga 4s": {"electrons_per_atom": 1.3, "centre_eV": -5.63, "lower_mark_eV": -9.7, "upper_mark_eV": -1.2}, "Ga 4p": {"electrons_per_atom": 2.0, "centre_eV": -3.97, "lower_mark_eV": -8.5, "upper_mark_eV": -0.6}}, "states_at_the_fermi_level_per_eV_per_atom": 0.36, "mean_states_per_eV_per_atom_in_ranges_from_the_fermi_level": {"−1.5 to 0 eV": 0.36, "−0.3 to 0 eV": 0.34, "0 to 0.3 eV": 0.36, "0 to 1.5 eV": 0.37}, "shares_at_the_fermi_level_percent": {"Ga 4p": 58, "Ga 4s": 22, "In 5p": 6, "Ag 4d": 4, "In 5s": 3, "the rest": 7}, "states_at_the_fermi_level_per_eV_per_atom_of_its_element": {"Ag 4d": 0.062, "In 5s": 0.15, "In 5p": 0.27, "Ga 4s": 0.11, "Ga 4p": 0.3}}, "ground_state": {"method": "r²SCAN", "program": "our DFT code", "energy_above_hull_meV_per_atom": 166, "magnetic_order": "none"}, "notes_on_the_results": {"notes": ["Within 1.5 eV of the Fermi level the density of states, per eV and atom and averaged over about 0.1 eV, is highest (0.41) at −0.90 eV. Within 1.5 eV of the Fermi level it is lowest (0.33) at −1.45 eV.", "The remaining notes are on the crystal's structure and ground state.", "Started from a learned potential's guess instead, DFT relaxes the crystal into another form, with space group C2/m and 18.79 Å³ per atom, which is 11 meV per atom lower, and which the energy above the hull doesn't count."]}, "run_times": {"this_property": ["Our DFT code, r²SCAN single point with density of states (13 atoms, 384 k-points, 2,156-point k-mesh for the density of states): 90 s on 16 vCPUs (Intel Xeon)."]}}